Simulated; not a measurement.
{"formula": "Rb2PbZrSe4", "space_group": "P2/m", "property": "effective masses", "method": {"name": "r²SCAN+rVV10 without spin–orbit coupling or phonons, as the bare bands' conductivity masses, averaged over each edge's carriers at 300 K", "program": "The DFT code and BoltzTraP2 26.3.1", "known_error": "In our tests against HSE06 with spin–orbit coupling, r²SCAN's mean masses were 8% off for the electrons of 12 semiconductors and 13% off for the holes of nine, which were mostly too light."}, "notes": ["A carrier's mass is the harmonic mean over directions.", "The distance to the next band is the least at one k-point, among the states within 0.1 eV of the edge.", "Spin–orbit coupling on its heavy atoms can change the masses markedly.", "Coordinates of k are in the reciprocal axes of the conventional cell."], "caution": "The crystal's structure or ground state is in some doubt; see the notes after the results.", "structure": {"cell": {"a": 7.468, "b": 4.132, "c": 8.124, "beta": 106.18}, "sites": [["Rb", "1a", 0, 0, 0], ["Rb", "1e", 0.5, 0.5, 0], ["Pb", "1f", 0, 0.5, 0.5], ["Zr", "1g", 0.5, 0, 0.5], ["Se", "2m", 0.2667, 0, 0.6991], ["Se", "2n", 0.2938, 0.5, 0.3088]], "relaxed_in": "r²SCAN+rVV10", "starting_structure": "a calculated one from the Alexandria database"}, "values": {"electron_mass_mₑ": 0.7, "electron_masses_by_direction_mₑ": {"along b": 0.29, "at 2° from [101]": 1.4, "at 7° from [10−1]": 14}, "electron_density_of_states_mass_mₑ": 1.4, "effective_density_of_conduction_states_at_300_K_per_cm3": 4.1e+19, "conduction_bottom_at": "Γ", "distance_to_the_next_conduction_band_eV": 1.03, "hole_mass_mₑ": 0.42, "hole_masses_by_direction_mₑ": {"at 4° from a": 0.23, "along b": 0.41, "at 4° from the normal to the ab plane": 2.5}, "hole_density_of_states_mass_mₑ": 0.56, "effective_density_of_valence_states_at_300_K_per_cm3": 1.1e+19, "valence_top_at": "zone-boundary point k = (0.5, 0, 0)", "distance_to_the_next_valence_band_eV": 0.64}, "ground_state": {"method": "r²SCAN+rVV10", "program": "dft", "energy_above_hull_meV_per_atom": 15, "magnetic_order": "none"}, "notes_on_the_results": {"notes": ["The remaining notes are on the crystal's structure and ground state.", "Spin–orbit coupling narrows the gap in r²SCAN+rVV10 little, if at all. In our tests on such compounds of Pb, Bi or Po, that gap was typically 20 to 30% narrower than HSE06's, which may itself be too wide."]}, "run_times": {"this_property": ["r²SCAN+rVV10 single point with band energies, 6 runs (8 atoms, 100 k-points): from 6 s (bands at 64 k-points) to 17 s (bands at 253 k-points) on 16 vCPUs (Intel Xeon), summing to 62 s.", "BoltzTraP2, band interpolation and Boltzmann transport (8 atoms, 2 bands, 667 irreducible k-points): 23 s on 4 vCPUs (Intel Xeon).", "Together these used 18 vCPU-minutes."]}}